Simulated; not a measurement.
{"formula": "Ba2CaPd3O6", "space_group": "Fmmm", "property": "large polarons", "method": {"name": "r²SCAN, by Fröhlich's model and Feynman's solution of it, from the band masses, the Born charges and the vibrations at Γ", "program": "dft", "known_error": "In our tests on six simple semiconductors and halides, the electrons' coupling lay within 20% of the value that follows from measurements in five (listed by Devreese, arXiv:cond-mat/0004497) and was half of it in CuCl (whose measured phonon we took from memory), and holes, edges of d or f bands and compounds of Pb, Bi or Po weren't tested."}, "notes": ["Masses are in electron masses, at the polar phonons' energy from each band edge, and α is the Fröhlich coupling. The model leaves out short-range forces, which can trap a carrier whatever its α.", "Here k is in the reciprocal vectors of the cell that is given.", "The remaining notes are on the crystal's structure and ground state.", "In our tests on compounds of Rh, Ir, Pd, Pt or Au with oxygen or a halogen, the gap in r²SCAN was typically 30 to 50% narrower than HSE06's, which may itself be too wide."], "caution": "Some of these results are doubtful; see the notes after them.", "values": {"electron_frohlich_coupling": null, "electron_polaron_binding_meV": null, "electron_polaron_mass_m_e": null, "hole_frohlich_coupling": null, "hole_polaron_binding_meV": null, "hole_polaron_mass_m_e": null, "mean_longitudinal_polar_phonon_meV": null}, "structure": {"cell": {"a": 8.768, "b": 11.472, "c": 15.015}, "sites": [["Ba", "8f", 0.25, 0.25, 0.25], ["Ba", "8h", 0, 0.2319, 0], ["Ca", "8i", 0, 0, 0.3291], ["Pd", "8g", 0.3257, 0, 0], ["Pd", "16n", 0.1584, 0, 0.1516], ["O", "16m", 0, 0.1175, 0.1947], ["O", "32p", 0.1875, 0.1171, 0.3986]], "relaxed_in": "r²SCAN", "starting_structure": "a measured one from the Crystallography Open Database"}, "ground_state": {"method": "r²SCAN", "program": "dft", "energy_above_hull_meV_per_atom": 0, "magnetic_order": "none"}, "notes_on_the_results": {"notes": ["A polar vibration is so soft that the coupling depends on small errors in the forces. The lowest polar one lies at 21 cm⁻¹, and its kinetic energy is 82% Ba and 11% Pd. Adding (2.5 meV)² to the square of each vibration's energy changes the coupling by more than our limit of 8%.", "ε∞ is 5.24 and ε₀ is too large to be sure of, and 1/ε∞ − 1/ε₀, as a mean over directions, is 0.154. The longitudinal polar modes that screen most lie between 5 and 71 meV. One mean stands for them only roughly. Of all this, only ε∞ counts as a value.", "Electrons, at the zone-boundary point k = (0, 1, 1): the conductivity mass is 1.5, and α uses ⟨√m⟩² = 1.5. Summed over the polar modes, α is 5.59, and with a mean phonon of 21 meV the length √(ħ/2mω) is 11.0 Å. The polaron is bound by 128 meV, and its mass is 8.7. The polaron's binding and mass are unsure, since so strongly coupled a carrier may well trap itself and hop, which a large polaron's model doesn't describe. None of these numbers for the electrons counts as a value, since they rest on that soft vibration, and since in r²SCAN another valley at a point near k = (0.33, 0, 1), or a flat stretch of the band, lies within 0.05 eV of their edge, and the model leaves that out.", "Holes, at a point near k = (0.67, 0, 0.85): the conductivity mass is 3.2, and α uses ⟨√m⟩² = 3.8. Summed over the polar modes, α is 8.43, and with a mean phonon of 22 meV the length √(ħ/2mω) is 6.8 Å. The polaron is bound by 226 meV, and its mass is 590. With the band's anisotropy, the coupling is taken to add to the polaron's mass as α = 11.04 would in a round band. By direction and band, the masses run from about 1.4 to 7.2 or more, so one mass stands for them only roughly. The polaron's binding and mass are unsure, since so strongly coupled a carrier may well trap itself and hop, which a large polaron's model doesn't describe. Another valley at the zone-boundary point k = (0, 0, 1), 0.13 eV further from the gap, is left out. None of these numbers for the holes counts as a value, since they rest on that soft vibration."]}, "run_times": {"this_property": ["r²SCAN DFPT Γ-point phonons, permittivity and Born charges with their ground state (24 atoms, 45 k-points, further k-points of its own for the field's response): 1.9 min on 16 vCPUs (AMD EPYC).", "r²SCAN DFPT Γ-point phonons with their ground state (24 atoms, 189 k-points): 3.7 min on 16 vCPUs (AMD EPYC).", "r²SCAN single point with band energies, 2 runs (24 atoms, 32 k-points): 14 s (bands at 56 k-points) and 40 s (bands at 197 k-points) on 16 vCPUs (AMD EPYC).", "r²SCAN single point with band energies, 5 runs (24 atoms, 32 k-points): from 16 s (bands at 1 k-point) to 24 s (bands at 17 k-points) on 4 vCPUs (AMD EPYC), summing to 99 s.", "Together these used 1.9 vCPU-hours."]}}